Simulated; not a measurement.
{"series": "Knocking HfF off fluorinated monoclinic HfO₂(-111), with 18.3 F per nm², from atom 111", "what_changes": "the kick's angle from the normal, at one azimuth", "about": "These values are gathered from the members' own records, and the series may have further members that aren't given here. A pair of members is compared in the methods that have both. The methods disagree on it if two put it in opposite orders, each by more than any stated margin, and it's otherwise too close to tell if one is within that margin. Signs are counted likewise. A percentage is null where the mean size is within the margin. Agreement between methods doesn't show that they're right.", "quantities": [{"quantity": "the least kick that takes it off, in eV", "methods_and_checks": ["Molecular dynamics in r²SCAN in VASP, on few k-points, with each threshold found to within 3%. Where surfaces are compared, each has one site, chosen for its few bonds to the host, and beside a foreign atom if any is. It needn't be the easiest site. A group's atoms all get the same velocity, and the threshold for a recoil of just one of them could be quite different. A sample was searched again in other functionals. Three thresholds in r²SCAN were checked against electron-beam damage. A threshold's largest part is the energy to free an atom, which was checked by 24 elements' cohesive energies, without zero-point or spin–orbit terms. In r²SCAN those are a mean of 0.36 eV (6%) off, and the differences between elements 0.51 eV (25%), of which 94% have the right sign. The three thresholds meet the marks that were set beforehand, and those differences miss theirs, of 20%. Neither check has a surface of this sort, so it's unchecked."], "members": [{"member": "0°", "note": "HfF₃ leaves. Its own record lists doubts.", "r²SCAN": 13.5}, {"member": "25°", "note": "HfF₄ leaves. After a weaker kick it comes back while moving fast sideways, and might then bounce off. Its own record lists doubts.", "r²SCAN": 12.8}, {"member": "50°", "note": "HfF₄ leaves. It probably has to squeeze past another atom. After a weaker kick it comes back while moving fast sideways, and might then bounce off. Its own record lists doubts.", "r²SCAN": 12.5}]}, {"quantity": "the frozen removal energy, in eV", "methods_and_checks": ["In VASP, on few k-points. The energy to take the kicked atoms far away with every atom frozen, theirs and the slab's, as single points on the r²SCAN structure. The slab and the free atoms are each neutral, and each the lowest that a few starting spins led to. The other methods start from r²SCAN's electronic states, and only rVV10 has long-range dispersion. Nothing relaxes, so it's more than a desorption energy. It can't be measured."], "members": [{"member": "0°", "note": "Its own record lists doubts.", "r²SCAN": 20.27, "r²SCAN+rVV10": 20.67, "PBEsol": 19.78, "RPBE": 17.59, "HSE06": 20.13}, {"member": "25°", "note": "Its own record lists doubts.", "r²SCAN": 20.27, "r²SCAN+rVV10": 20.67, "PBEsol": 19.78, "RPBE": 17.59, "HSE06": 20.13}, {"member": "50°", "note": "Its own record lists doubts.", "r²SCAN": 20.27, "r²SCAN+rVV10": 20.67, "PBEsol": 19.78, "RPBE": 17.59, "HSE06": 20.13}], "agreement": {"margin": 0.1, "all methods": {"on_each_member's_sign": {"agree": 3, "disagree": 0}, "on_each_pair's_order": {"agree": 0, "disagree": 0, "too_close_to_tell": 3}}, "r²SCAN+rVV10 against r²SCAN": {"on_each_member's_sign": {"agree": 3, "disagree": 0}, "on_each_pair's_order": {"agree": 0, "disagree": 0, "too_close_to_tell": 3}, "mean_difference": 0.4, "mean_absolute_difference_as_percent_of_the_mean_size": 2.0, "mean_absolute_difference_in_changes_between_members_as_percent_of_their_mean_size": null}, "PBEsol against r²SCAN": {"on_each_member's_sign": {"agree": 3, "disagree": 0}, "on_each_pair's_order": {"agree": 0, "disagree": 0, "too_close_to_tell": 3}, "mean_difference": -0.49, "mean_absolute_difference_as_percent_of_the_mean_size": 2.4, "mean_absolute_difference_in_changes_between_members_as_percent_of_their_mean_size": null}, "RPBE against r²SCAN": {"on_each_member's_sign": {"agree": 3, "disagree": 0}, "on_each_pair's_order": {"agree": 0, "disagree": 0, "too_close_to_tell": 3}, "mean_difference": -2.68, "mean_absolute_difference_as_percent_of_the_mean_size": 13.2, "mean_absolute_difference_in_changes_between_members_as_percent_of_their_mean_size": null}, "HSE06 against r²SCAN": {"on_each_member's_sign": {"agree": 3, "disagree": 0}, "on_each_pair's_order": {"agree": 0, "disagree": 0, "too_close_to_tell": 3}, "mean_difference": -0.14, "mean_absolute_difference_as_percent_of_the_mean_size": 0.7, "mean_absolute_difference_in_changes_between_members_as_percent_of_their_mean_size": null}}}]}